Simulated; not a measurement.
{"formula": "CdSiO3", "space_group": "P2_1/c", "property": "relaxed structure and ground state", "method": {"name": "rev-vdW-DF2", "program": "VASP 6.6.1", "in_general": "The crystal is relaxed with density functional theory in VASP, a plane-wave PAW code, using rev-vdW-DF2, a nonlocal van der Waals functional, with spin. DFT starts from a learned potential's guess (PET-MAD or PET-OMat) where that lies near the starting structure, and from the starting structure too where the guess goes far. A few collinear magnetic orders are tried wherever a moment survives, and the relaxation keeps the starting symmetry unless such an order lowers it. All this is at 0 K, for perfectly ordered crystals, without zero-point energy, spin–orbit coupling or a Hubbard U. VASP gives the energies, forces and stresses, and our own optimiser moves the atoms and the cell, with the stress corrected for the finite cutoff."}, "structure": {"cell": {"a": 7.002, "b": 7.319, "c": 15.147, "beta": 94.75}, "sites": [["Cd", "4e", 0.0099, 0.1238, 0.248], ["Cd", "4e", 0.2495, 0.6277, 0.5987], ["Cd", "4e", 0.2533, 0.12, 0.6017], ["Si", "4e", 0.2393, 0.1624, 0.9101], ["Si", "4e", 0.2401, 0.5889, 0.9103], ["Si", "4e", 0.4549, 0.6233, 0.3007], ["O", "4e", 0.0426, 0.1255, 0.8459], ["O", "4e", 0.0421, 0.6281, 0.8481], ["O", "4e", 0.2246, 0.1207, 0.0137], ["O", "4e", 0.2296, 0.6288, 0.0149], ["O", "4e", 0.3032, 0.124, 0.4008], ["O", "4e", 0.305, 0.6238, 0.213], ["O", "4e", 0.315, 0.1249, 0.2048], ["O", "4e", 0.4166, 0.698, 0.8663], ["O", "4e", 0.4172, 0.0554, 0.8657]], "relaxed_in": "rev-vdW-DF2", "starting_structure": "a measured one from the Crystallography Open Database", "before_relaxation": {"space_group": "P2_1/c", "cell": {"a": 6.946, "b": 7.256, "c": 15.07, "beta": 94.79}, "sites": [["Cd", "4e", 0.0123, 0.1239, 0.2485], ["Cd", "4e", 0.2496, 0.6279, 0.5987], ["Cd", "4e", 0.2537, 0.1199, 0.6015], ["Si", "4e", 0.2385, 0.1612, 0.9101], ["Si", "4e", 0.2394, 0.5902, 0.9106], ["Si", "4e", 0.4539, 0.6233, 0.3014], ["O", "4e", 0.0431, 0.1232, 0.8463], ["O", "4e", 0.0428, 0.6305, 0.8491], ["O", "4e", 0.2259, 0.1201, 0.0132], ["O", "4e", 0.2314, 0.6289, 0.0148], ["O", "4e", 0.2977, 0.1239, 0.4004], ["O", "4e", 0.3046, 0.6241, 0.2141], ["O", "4e", 0.3173, 0.1255, 0.2045], ["O", "4e", 0.4158, 0.6982, 0.8667], ["O", "4e", 0.4167, 0.0551, 0.8659]]}}, "values": {"volume_Å3_per_atom": 12.89, "density_g_per_cm3": 4.86, "formation_energy_eV_per_atom": -2.231, "band_gap_eV": 2.62, "least_direct_gap_eV": 2.66, "magnetic_order": "none"}, "measured": ["Measured at an unlisted temperature: a = 6.946 Å, b = 7.256 Å, c = 15.070 Å and β = 94.79° (Weil, Acta Crystallographica E, 2005; COD 2206022). The relaxed volume is 2.2% larger. In the measured cell, the relaxed fractional coordinates put every atom within 0.04 Å of its measured place."], "notes_on_the_results": {"notes": ["Relaxed CdSiO₃: space group P2_1/c, 60 atoms in the primitive cell, 12.89 Å³ per atom, 4.86 g/cm³", "Neighbours: Cd1, Cd2 and Cd3 have 6 O at 2.19 to 2.52 Å [CdO₆ octahedron, uneven bonds, angles 64 to 110°; more O from 2.96 Å]. Si1, Si2 and Si3 have 4 O at 1.61 to 1.68 Å [SiO₄ tetrahedron, angles 101 to 122°]. O1, O2, O6 and O7 have 1 Si at 1.62 to 1.64 Å and 3 Cd at 2.26 to 2.52 Å. O3 and O4 have 1 Si at 1.61 to 1.62 Å and 2 Cd at 2.19 to 2.32 Å. O5 has 2 Si at 1.63 and 1.64 Å (146° apart). O8 and O9 have 2 Si at 1.66 to 1.68 Å (140 to 141° apart) and 1 Cd at 2.39 to 2.41 Å. The shortest Cd–Si distance is 3.06 Å, Si–Si 3.12 Å and Cd–Cd 3.46 Å.", "Formation energy: −2.231 eV per atom, from hcp Cd (space group P6_3/mmc), Si (space group Fd-3m) and O₂ molecules.", "Magnetism: no moments survive from a start with parallel spins.", "Band gap (rev-vdW-DF2): 2.62 eV, indirect, from a point near k = (0.42, 0, 0.42) to Γ. The least direct gap is 2.66 eV, at Γ. Here k is in the reciprocal axes of the conventional cell."]}, "run_times": {"this_calculation": ["The learned potential PET-MAD, first guess at the structure, which DFT may not use (60 atoms): 13 s on 4 vCPUs (Intel Xeon).", "VASP, rev-vdW-DF2 single point, 2 runs (60 atoms): 7.4 min (8 k-points, spin-polarised, light settings) and 9.9 min (24 k-points) on 32 vCPUs.", "The learned potential PET-OMat, finite-difference Hessian to precondition DFT's relaxation (60 atoms): 15 s on 4 vCPUs (Intel Xeon).", "VASP, rev-vdW-DF2 relaxation (60 atoms, 8 k-points, 3 steps): 12 min on 32 vCPUs (AMD EPYC).", "VASP, rev-vdW-DF2 single point with band energies (60 atoms, 18 k-points, bands at 85 k-points): 34 min on 32 vCPUs (AMD EPYC).", "Together these used 34 vCPU-hours."]}}